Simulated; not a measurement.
{"formula": "Li2AgIBr2", "space_group": "Cmc2_1", "property": "relaxed structure and formation energy", "method": {"name": "r²SCAN+rVV10", "program": "dft"}, "notes": ["A learned potential took the relaxation's first steps, and DFT finished it. No distortion of lower symmetry was looked for, except any that an order of spins or orbitals brings, so the crystal may be unstable against one.", "The values with spin–orbit coupling rest on a further run, with no atom moved. All the others leave it out.", "The hull is built from a list of measured and predicted phases of these elements, in the same method. Most of those were relaxed by a learned potential and then loosely by DFT, which in a few left the potential's cell as it was.", "In our tests the cohesive energies of 22 transition metals missed by 0.4 eV per atom on average, and a compound carries its elements' errors in proportion.", "The formation energy is relative to bcc Li, fcc Ag, solid I₂ and solid Br₂.", "Our list of phases has no other structure of this formula, so none was compared.", "r²SCAN+rVV10 puts Cu's and Ag's filled d levels too high, so such a compound's gap is typically 1 to 2 eV too narrow, and can close.", "With spin–orbit coupling a gap in r²SCAN+rVV10 is usually too narrow, so it needn't be nearer the real one than the gap without."], "values": {"formation_energy_eV_per_atom": -1.189, "energy_above_hull_meV_per_atom": 58, "cohesive_energy_eV_per_atom": 2.99, "band_gap_eV": 3.45, "gap_is_direct": false, "least_direct_gap_eV": 3.5, "density_g_per_cm3": 4.05, "volume_Å3_per_atom": 27.89, "magnetic_order": "none", "formation_energy_with_spin_orbit_eV_per_atom": -1.181, "band_gap_with_spin_orbit_eV": 3.35, "least_direct_gap_with_spin_orbit_eV": 3.35, "dimensions_of_bonding": 3, "is_polar": true, "nearest_neighbours_Å": {"Li–Br": 2.5, "Ag–Br": 2.72, "Li–I": 2.75}, "neighbours": {"Li": "3 Br (2 at 2.50 and 1 at 2.51 Å) and 1 I at 2.75 Å [LiBr₃I tetrahedron, angles 105 to 114°]", "Ag": "2 Br at 2.72 Å and 2 I at 2.81 and 2.83 Å [AgBr₂I₂ tetrahedron, angles 106 to 117°]", "I": "2 Li at 2.75 Å and 2 Ag at 2.81 and 2.83 Å", "Br": "3 Li (2 at 2.50 and 1 at 2.51 Å) and 1 Ag at 2.72 Å"}, "lowest_mixture_of_other_formulas": [{"formula": "LiBr", "space_group": "Fm-3m", "share_of_atoms": 0.667, "formation_energy_eV_per_atom": -1.736, "structure_is_from": "the Materials Project"}, {"formula": "AgI", "space_group": "P6_3mc", "share_of_atoms": 0.333, "formation_energy_eV_per_atom": -0.269, "structure_is_from": "the Materials Project"}], "energy_above_that_mixture_meV_per_atom": 58}, "structure": {"cell": {"a": 13.04, "b": 7.384, "c": 6.951}, "sites": [["Li", "8b", 0.1809, 0.1513, 0], ["Ag", "4a", 0, 0.3226, 0.4736], ["I", "4a", 0, 0.307, 0.8804], ["Br", "8b", 0.1777, 0.161, 0.3605]], "relaxed_in": "r²SCAN+rVV10", "before_relaxation": {"source": "a calculated one from the Alexandria database", "space_group": "Cmc2_1", "cell": {"a": 13.179, "b": 7.534, "c": 7.112}, "sites": [["Li", "8b", 0.181, 0.1513, 0], ["Ag", "4a", 0, 0.3265, 0.4816], ["I", "4a", 0, 0.3101, 0.88], ["Br", "8b", 0.1765, 0.1606, 0.3603]]}}, "notes_on_the_results": {"notes": ["Through its 1 I and 3 Br, Li shares corners with 7 Li (Li–Br/I–Li 110 to 118°) and 5 Ag. Through its 2 I and 2 Br, Ag shares corners with 10 Li and 2 Ag (Ag–I–Ag 101°).", "No moments survive from a start with parallel spins.", "The band gap is indirect, from a point near k = (1, 0, 0.3) to Γ. The least direct gap lies at Γ. Here k is in the reciprocal axes of the conventional cell."], "on_the_method": {"known_error": "On compounds with a large volume per atom in our tests, it missed measured formation enthalpies by 0.06 eV per atom and volumes by 1.7% on average. Its competing phases and elements may have used any of our builds. Put on one zero, their energies agreed within 0.13 meV per atom in nine of ten, but about one magnetic run in fifty ended in another state."}}, "run_times": {"relaxation_and_ground_state": ["The learned potential PET-MAD, first guess at the structure, which DFT may not use (12 atoms): 10 s on 4 vCPUs (AMD EPYC).", "r²SCAN+rVV10 single point, 3 runs (12 atoms): from 12 s (16 k-points) to 46 s (120 k-points) on 4 vCPUs (Intel Xeon), summing to 94 s.", "r²SCAN+rVV10 relaxation (12 atoms, 36 k-points, 5 steps): 14 s on 16 vCPUs (Intel Xeon).", "r²SCAN+rVV10 single point with band energies (12 atoms, 36 k-points, bands at 52 k-points): 10 s on 16 vCPUs (Intel Xeon).", "r²SCAN+rVV10 single point with band energies (12 atoms, 36 k-points, bands at 18 k-points): 24 s on 4 vCPUs (Intel Xeon).", "r²SCAN+rVV10+SOC single point with band energies, 2 runs (12 atoms, 16 k-points): 13 s (bands at 13 k-points) and 17 s (with a search for the band edges over many further k-points) on 16 vCPUs (Intel Xeon).", "Together these used 23 vCPU-minutes."]}}